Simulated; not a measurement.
{"material": "amorphous Hf₇₃Sr₂₂Al₅ oxide", "family": "amorphous high-κ oxides", "design": {"base": "Hf", "second": "Sr", "second_percent": 22, "third": "Al", "third_percent": 5, "fourth": null, "fourth_percent": 0, "nitrogen": 0}, "nominal_atomic_percent": {"Al": 1.81, "Hf": 26.5, "O": 63.7, "Sr": 7.99}, "method": "One cell of this glass, which learned potentials quenched from the melt and DFT then relaxed. One cell's values scatter about the glass's. Springs kept the hot anions from pairing. So fast a quench leaves more disorder than a real glass has, and the composition may really crystallise or unmix. VASP then calculated the cells in r²SCAN+rVV10 at one k-point, without spin. A cell counts as relaxed if no force is over 0.15 eV/Å. A learned potential proposes how the ions follow a strain or a field, and directions in which it slides are pinned. That can leave one cell's modulus a fifth too high. The moduli are Voigt's averages, an upper bound. Neighbours are counted within 1.32 times the cation's usual distance to its three nearest anions, and their means are over the cations. The mean bond length averages each kind of bond's median. The formation energy is from the elements' crystals and molecules, whose runs had their own cutoff and k-meshes, with no correction. The electrons' responses are plain r²SCAN's. The spectrum is of independent electrons on a finer mesh, with the empty bands raised by HSE06's shift. Tauc's line is fitted where α is 30,000 to 200,000 per cm, and no gap is given where it ends well below the cells' lowest transitions. The index is at 633 nm, from ε∞ in a finite field, with that spectrum's dispersion.", "check_against_measurements": {"summary": "Against measurements on dense films and bulk glasses of oxides and oxynitrides, this method's mean error, and its root-mean-square error in a change, were: density 1% low and 5% (45 cases); Young's modulus 18% low and 21% (29 cases); index 1% high and 3% (34 cases); dielectric constant κ 3% low and 37% (76 cases); Tauc gap 13% low and 23% (31 cases, and 1 with no value). Over amorphous materials of all sorts, they were 1% high and 2% for 50 bond lengths, and 1% high and 13% for 53 coordination numbers. No formation energy or thermal conductivity was compared.", "properties": {"density": {"bar": "met", "least_change_taken_as_resolved": "12%"}, "Young's modulus": {"bar": "missed, with an error in a change of 21% (23% among films), against a bar of 11% and 64% for predicting no change", "least_change_taken_as_resolved": "26%"}, "refractive index": {"bar": "missed, with an error in a change of 4.1% among films, against a bar of 3.5% and 19% for predicting no change", "least_change_taken_as_resolved": "7%"}, "dielectric constant κ": {"bar": "missed, with an error in a change of 37% (45% among films), against a bar of 15% and 90% for predicting no change", "least_change_taken_as_resolved": "57%"}, "Tauc gap": {"bar": "missed, with an error in a change of 23%, against a bar of 9% and 39% for predicting no change", "least_change_taken_as_resolved": "26%"}, "mean bond length": {"bar": "missed, with an error in a change of 2.7% among films, against a bar of 2% and 22% for predicting no change", "least_change_taken_as_resolved": "4%"}, "mean coordination number": {"bar": "missed, with an error in a change of 13% (15% among films), against a bar of 10% and 69% for predicting no change", "least_change_taken_as_resolved": "17%"}}}, "atoms_in_the_cell": {"Al": 2, "Hf": 27, "O": 65, "Sr": 8}, "density_g_per_cm3": 7.69, "youngs_modulus_gpa": 100.116, "mean_coordination": 6.081, "mean_bond_length_angstrom": 2.196, "formation_energy_ev_per_atom": -3.621, "static_dielectric_constant": 15.996, "refractive_index": 1.951, "tauc_gap_ev": 5.645, "bulk_modulus_gpa": 86.88, "shear_modulus_gpa": 38.272, "electronic_dielectric_constant": 3.701, "hse06_gap_between_levels_at_gamma_ev": 5.358, "failures": [], "structure_from_the_learned_potential": {"cubic_cell_side_angstrom": 11.323, "positions_angstrom": {"Al": [[2.305, 10.377, 3.412], [5.629, 2.211, 5.903]], "Hf": [[9.043, 3.118, 8.61], [2.517, 1.187, 5.846], [9.633, 10.693, 0.624], [2.199, 5.688, 9.5], [1.364, 5.116, 1.975], [5.169, 10.906, 4.794], [6.158, 5.589, 9.503], [8.212, 8.894, 9.516], [3.304, 11.246, 0.059], [1.287, 8.801, 0.242], [10.142, 5.972, 10.388], [0.754, 3.343, 7.312], [5.046, 7.824, 6.355], [4.157, 8.277, 10.002], [7.092, 0.622, 7.815], [7.149, 7.242, 0.618], [10.551, 7.263, 2.048], [1.913, 7.655, 6.666], [7.119, 5.364, 6.331], [2.735, 10.344, 8.237], [6.347, 1.488, 11.119], [9.916, 8.128, 6.223], [0.932, 1.273, 2.158], [10.503, 10.022, 3.74], [6.796, 10.286, 1.699], [3.82, 2.542, 8.68], [10.478, 5.123, 5.084]], "O": [[8.889, 1.329, 7.447], [10.037, 3.965, 6.914], [5.319, 1.704, 7.581], [5.093, 3.919, 9.402], [8.244, 6.723, 10.122], [3.941, 9.86, 3.621], [4.202, 6.245, 9.759], [0.697, 3.223, 2.169], [4.208, 10.305, 9.601], [2.034, 7.676, 9.982], [9.933, 8.022, 3.925], [6.414, 11.15, 3.362], [9.83, 10.066, 5.681], [10.894, 0.901, 0.655], [6.027, 3.851, 5.669], [7.557, 4.562, 8.16], [5.272, 11.224, 0.741], [4.365, 1.576, 10.379], [10.954, 9.377, 1.646], [8.749, 6.472, 5.756], [3.189, 5.144, 2.752], [2.101, 4.887, 0.088], [0.567, 1.608, 6.283], [6.198, 5.547, 0.244], [7.102, 10.11, 8.44], [1.978, 10.563, 1.661], [3.347, 7.438, 5.289], [0.135, 6.944, 6.091], [7.866, 0.408, 0.619], [3.462, 8.883, 0.452], [2.071, 0.764, 3.871], [9.605, 10.318, 9.98], [2.435, 5.959, 7.473], [9.418, 8.223, 8.082], [6.085, 9.294, 5.649], [9.184, 3.972, 4.153], [1.698, 10.427, 10.229], [6.109, 8.315, 1.989], [10.73, 5.396, 0.905], [10.692, 0.647, 3.372], [8.695, 10.091, 2.562], [3.702, 8.424, 7.837], [1.061, 9.465, 4.185], [2.117, 3.619, 8.995], [2.988, 2.973, 6.66], [6.08, 6.59, 7.624], [0.904, 4.296, 5.505], [0.19, 5.439, 9.12], [1.129, 9.359, 7.459], [7.424, 1.859, 9.437], [8.56, 6.636, 1.894], [8.036, 9.098, 0.264], [1.393, 7.301, 1.69], [6.478, 2.897, 1.026], [10.806, 7.738, 11.153], [3.471, 10.762, 6.29], [5.927, 6.511, 5.073], [2.4, 1.611, 0.716], [6.822, 0.892, 5.778], [9.347, 4.009, 10.399], [10.937, 2.371, 8.76], [6.134, 7.967, 10.163], [11.307, 5.849, 3.36], [4.397, 1.535, 4.882], [2.415, 0.96, 8.137]], "Sr": [[10.861, 11.278, 8.094], [4.299, 3.937, 0.75], [3.749, 7.622, 2.659], [3.422, 4.825, 5.175], [0.522, 2.958, 10.837], [9.368, 1.729, 5.098], [7.541, 7.999, 3.933], [8.666, 4.005, 1.689]]}}, "structure_relaxed_by_dft": {"cubic_cell_side_angstrom": 11.262, "positions_angstrom": {"Al": [[2.28, 10.32, 3.397], [5.599, 2.187, 5.883]], "Hf": [[8.99, 3.11, 8.515], [2.42, 1.186, 5.828], [9.566, 10.643, 0.673], [2.257, 5.647, 9.419], [1.308, 5.096, 1.938], [5.08, 10.837, 4.777], [6.178, 5.509, 9.364], [8.182, 8.792, 9.569], [3.282, 11.175, 0.047], [1.27, 8.757, 0.257], [10.077, 6.061, 10.107], [0.773, 3.488, 7.287], [5.152, 7.698, 6.323], [4.153, 8.231, 9.924], [7.135, 0.544, 7.69], [7.001, 7.19, 0.675], [10.418, 7.203, 1.93], [2.012, 7.586, 6.512], [7.281, 5.209, 6.071], [2.626, 10.204, 8.155], [6.318, 1.447, 11.005], [10.098, 8.171, 6.634], [0.893, 1.26, 2.126], [10.448, 9.887, 3.789], [6.736, 10.24, 1.752], [3.819, 2.481, 8.611], [10.4, 5.334, 5.111]], "O": [[8.92, 1.315, 7.367], [10.008, 4.035, 6.89], [5.291, 1.554, 7.53], [5.107, 3.828, 9.328], [8.067, 6.598, 10.126], [3.911, 9.795, 3.57], [4.232, 6.232, 9.506], [0.599, 3.198, 2.127], [4.126, 10.231, 9.477], [2.033, 7.614, 9.928], [9.985, 7.902, 3.787], [6.287, 11.206, 3.336], [9.705, 9.893, 5.724], [10.82, 0.924, 0.602], [5.818, 3.865, 5.72], [7.522, 4.464, 7.994], [5.239, 11.12, 0.691], [4.318, 1.522, 10.315], [10.888, 9.337, 1.643], [8.832, 6.716, 5.985], [3.12, 5.069, 2.742], [2.133, 4.899, 0.081], [0.507, 1.692, 6.247], [5.961, 5.583, 0.228], [7.27, 9.935, 8.248], [1.942, 10.486, 1.641], [3.466, 7.298, 5.193], [0.209, 6.918, 5.967], [7.804, 0.404, 0.651], [3.435, 8.834, 0.439], [2.031, 0.767, 3.836], [9.523, 10.286, 9.964], [2.392, 5.861, 7.346], [9.639, 7.85, 8.504], [6.043, 9.286, 5.659], [8.593, 4.371, 4.662], [1.633, 10.358, 10.147], [6.076, 8.29, 2.095], [10.711, 5.394, 0.685], [10.605, 0.594, 3.351], [8.62, 10.039, 2.64], [3.661, 8.351, 7.717], [1.089, 9.399, 4.242], [2.163, 3.591, 8.994], [2.916, 2.963, 6.658], [6.19, 6.577, 7.59], [0.842, 4.349, 5.415], [0.243, 5.349, 8.955], [0.946, 9.161, 7.387], [7.419, 1.764, 9.334], [8.456, 6.526, 1.861], [8.028, 9.009, 0.347], [1.334, 7.236, 1.724], [6.492, 2.902, 0.922], [10.714, 7.745, 11.062], [3.301, 10.631, 6.198], [6.072, 6.475, 4.992], [2.401, 1.615, 0.74], [6.859, 0.95, 5.702], [9.241, 4.075, 10.259], [10.915, 2.445, 8.717], [6.115, 8.092, 10.177], [10.982, 5.607, 3.201], [4.326, 1.513, 4.904], [2.356, 0.892, 8.072]], "Sr": [[10.884, 0.11, 8.246], [4.246, 3.827, 0.8], [3.761, 7.539, 2.649], [3.471, 4.728, 5.126], [0.485, 3.046, 10.788], [9.428, 1.849, 5.096], [7.65, 8.062, 4.052], [8.628, 4.058, 1.491]]}}, "run_times": ["melt and quench on the learned potential PET-MAD-S 1.6 (with VASP's single points, to correct its pressure), 6 runs (99 to 102 atoms): 6,106 to 14,459 s each on 4 vCPUs (AMD EPYC).", "r²SCAN+rVV10 relaxation in VASP, 6 runs (99 to 102 atoms): 452 to 4,365 s each on 16 vCPUs (AMD EPYC, Intel Xeon).", "r²SCAN response to a field in VASP, 4 runs (99 to 102 atoms): 1,692 to 2,091 s each on 16 vCPUs (AMD EPYC).", "r²SCAN+rVV10 force constants in VASP, 4 runs (99 to 102 atoms): 936 to 2,109 s each on 16 vCPUs (AMD EPYC, Intel Xeon).", "r²SCAN+rVV10 elastic constants in VASP, 5 runs (99 to 102 atoms): 1,447 to 2,730 s each on 16 vCPUs (AMD EPYC).", "HSE06 levels in VASP, 4 runs (99 to 102 atoms): 351 to 471 s each on 16 vCPUs (AMD EPYC).", "r²SCAN optical spectrum in VASP, 4 runs (99 to 102 atoms): 690 to 876 s each on 16 vCPUs (AMD EPYC).", "r²SCAN+rVV10 elastic constants in VASP, with no result: 2,221 s on 16 vCPUs (AMD EPYC)."]}